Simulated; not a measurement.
{"formula": "FeC6H2O4N2·2H2O", "space_group": "P-1", "property": "surface energy and band edges", "of": {"face": "(1 1 0)", "termination": "O, with 2 H at 0.46 Å beneath it as cut"}, "method": {"name": "r²SCAN+rVV10 on a slab, with HSE06 for the band edges that are marked so", "program": "dft", "known_error": "Magnets with a gap are untested, and on ten faces of other crystals ionisation energies were on average 0.8 eV too low in r²SCAN and 0.4 eV off in HSE06, and up to 1.7 and 1.1 too low."}, "notes": ["The slab was started in the crystal's magnetic order, and no other was tried at the face.", "Layers, chains or molecules can stay where the learned potential left them, with forces under the limit, so the outer atoms' moves are unsure.", "The moments are sizes, for each element's outermost atoms, however deep those lie. Each is within a sphere whose radius is about 0.4 of its atom's shortest bond, so a change in that bond at the face changes the value by that alone.", "The cut breaks 3.1 Fe–O (2.11 Å) bonds per nm², for the two new faces together.", "The slab's atoms weren't shaken in DFT, so any distortion that orders the orbitals at the face may have been missed. In our tests with a U on six faces whose ions have a choice of orbitals, shaking lowered two surface energies, by 12 and 23%.", "The slab is bare and stoichiometric. A learned potential (PET-OMat) chose its cut and starting positions, from which r²SCAN+rVV10 relaxed it, with its middle held. A reconstruction may have been missed.", "The remaining notes are on the crystal's structure and ground state.", "Without a U, the gap in r²SCAN+rVV10 of a compound with moments on an open d shell can be several times too narrow.", "r²SCAN+rVV10 can choose the wrong magnetic order, or give one to a crystal that really has none."], "structure": {"cell": {"a": 4.98, "b": 6.353, "c": 6.96, "alpha": 99.25, "beta": 103.41, "gamma": 111.9}, "sites": [["Fe", "1a", 0, 0, 0], ["C", "2i", 0.0964, 0.875, 0.3841], ["C", "2i", 0.1072, 0.8574, 0.5809], ["C", "2i", 0.2172, 0.7448, 0.2549], ["O", "2i", 0.1936, 0.7762, 0.0751], ["O", "2i", 0.3356, 0.6231, 0.328], ["O", "2i", 0.4326, 0.2899, 0.125], ["N", "2i", 0.0126, 0.9833, 0.6994], ["H", "2i", 0.2004, 0.7451, 0.6443], ["H", "2i", 0.4207, 0.6856, 0.9508], ["H", "2i", 0.4298, 0.4375, 0.1955]], "relaxed_in": "r²SCAN+rVV10", "starting_structure": "a measured one from the Crystallography Open Database", "slab": {"atoms": 252, "thickness_A": 17.5, "surface_cell": {"a": 9.42, "b": 13.92, "gamma": 89.2}}}, "values": {"surface_energy_J_per_m2": 0.34, "ionisation_energy_eV": 5.18, "electron_affinity_eV": 4.9, "ionisation_energy_hse06_eV": 5.85, "electron_affinity_hse06_eV": 4.64, "gap_at_face_eV": 0.29, "tensile_surface_stress_averaged_over_directions_N_per_m": 0.0, "outer_atoms_move_out_from_slab_middle_A": {"O": 0.32}, "moment_within_spheres_of_topmost_atoms_μB": {"Fe": 3.46}, "their_moment_within_spheres_in_the_crystal_μB": {"Fe": 3.64}}, "ground_state": {"method": "r²SCAN+rVV10", "program": "dft", "energy_above_hull_meV_per_atom": 147, "magnetic_order": "antiferromagnetic"}, "notes_on_the_results": {"notes": ["Another cut of this face gives 0.34 J/m².", "The remaining notes are on the crystal's structure and ground state.", "Its volume ends 8% smaller than in the measured structure from which it began. The calculation leaves out thermal and zero-point expansion."]}, "run_times": {"this_property": ["The learned potential PET-OMat, first guess at the structure, which DFT may not use (42 atoms): 20 s on 4 vCPUs (Intel Xeon).", "The learned potential PET-OMat, screening and relaxations of candidate slabs, 5 runs: from 9 s (at most 96 atoms) to 16 min (at most 200 atoms, 10 faces) on 16 vCPUs, summing to 34 min.", "r²SCAN+rVV10 relaxation in a fixed cell, 8 runs (spin-polarised, cell with vacuum): from 52 s (84 atoms, 9 k-points, 7 steps) to 7.4 min (168 atoms, 6 k-points, 20 steps) on 16 vCPUs (AMD EPYC), summing to 24 min.", "r²SCAN+rVV10 single point, 15 runs (spin-polarised): from 18 s (42 atoms, 108 k-points) to 5.1 min (252 atoms, 9 k-points, cell with vacuum) on 16 vCPUs, summing to 26 min.", "r²SCAN+rVV10 single point with band energies, 6 runs (spin-polarised): from 10 s (42 atoms, 30 k-points, bands at 1 k-point) to 6.7 min (252 atoms, 9 k-points, bands at 14 k-points, cell with vacuum) on 16 vCPUs, summing to 19 min.", "HSE06 single point with band energies (42 atoms, 30 k-points, bands at 1 k-point, spin-polarised): 93 s on 16 vCPUs (Intel Xeon).", "HSE06 single point, 4 runs (spin-polarised, cell with vacuum): from 3.8 min (126 atoms, 4 k-points) to 17 min (168 atoms, 4 k-points) on 16 vCPUs, summing to 43 min.", "Together these used 39 vCPU-hours.", "These runs were for 4 cuts of its faces together."]}}